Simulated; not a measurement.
{"formula": "MgCdZn2Se4", "space_group": "I-42m", "property": "surface energy and band edges", "of": {"face": "(1 1 0)", "terminations": ["Zn2Se2, with MgCdSe2 at 2.05 Å beneath it as cut", "MgCdSe2, with Zn2Se2 at 2.05 Å beneath it as cut"]}, "method": {"name": "r²SCAN+rVV10 on a slab, with HSE06 for the band edges that are marked so", "program": "dft", "known_error": "In our tests on ten faces, ionisation energies were on average 0.4 eV off in HSE06 and 0.8 in r²SCAN, and up to 1.1 and 1.7 too low (MgO), and seven faces' affinities 0.3 and 0.4 eV off on average, and up to 0.9 and 1.2; the surface energy is untested."}, "notes": ["The cut breaks 4.1 Zn–Se (2.46 Å), 2.1 Cd–Se (2.63 Å) and 2.1 Mg–Se (2.55 Å) bonds per nm², for the two new faces together.", "The slab's two sides differ, so its energy and stress are their means, and any pair of numbers is in the order of the terminations.", "The slab is bare and stoichiometric. A learned potential (PET-OMat) chose its cut and starting positions, from which r²SCAN+rVV10 relaxed it, with its middle held. A reconstruction may have been missed.", "The remaining notes are on the crystal's structure and ground state.", "The gap in r²SCAN+rVV10 is typically 20 to 30% too narrow, by our tests."], "values": {"mean_surface_energy_J_per_m2": 0.54, "ionisation_energy_eV": [6.28, 5.96], "electron_affinity_eV": [4.37, 4.05], "ionisation_energy_hse06_eV": [6.59, 6.28], "electron_affinity_hse06_eV": [4.16, 3.85], "mean_tensile_surface_stress_averaged_over_directions_N_per_m": 0.4, "outer_atoms_move_out_from_slab_middle_A": [{"Se": 0.21, "Zn": -0.49}, {"Cd": -0.46, "Se": 0.15, "Mg": -0.42}]}, "structure": {"cell": {"a": 5.795, "c": 11.774}, "sites": [["Mg", "2a", 0, 0, 0], ["Cd", "2b", 0, 0, 0.5], ["Zn", "4d", 0, 0.5, 0.25], ["Se", "8i", 0.2438, 0.2438, 0.1343]], "relaxed_in": "r²SCAN+rVV10", "starting_structure": "a calculated one from the Alexandria database", "slab": {"atoms": 40, "thickness_A": 20.5, "surface_cell": {"a": 7.17, "b": 7.17, "gamma": 110.3}}}, "ground_state": {"method": "r²SCAN+rVV10", "program": "dft", "energy_above_hull_meV_per_atom": 22, "magnetic_order": "none"}, "run_times": {"this_property": ["The learned potential PET-OMat, first guess at the structure, which DFT may not use (8 atoms): 8 s on 4 vCPUs (Intel Xeon).", "The learned potential PET-OMat, screening and relaxations of candidate slabs, 3 runs (at most 128 atoms): from 28 s (1 face) to 5.5 min (13 faces) on 16 vCPUs, summing to 6.5 min.", "r²SCAN+rVV10 single point, 5 runs (cell with vacuum): from 13 s (40 atoms, 3 k-points) to 57 s (64 atoms, 8 k-points) on 16 vCPUs (AMD EPYC), summing to 2.3 min.", "r²SCAN+rVV10 single point, 3 runs (24 atoms, cell with vacuum): from 18 s (4 k-points) to 58 s (16 k-points) on 4 vCPUs (AMD EPYC), summing to 99 s.", "r²SCAN+rVV10 single point, 5 runs: from 9 s (8 atoms, 80 k-points) to 50 s (40 atoms, 8 k-points, cell with vacuum) on 4 vCPUs, summing to 2.3 min.", "r²SCAN+rVV10 relaxation in a fixed cell, 2 runs (cell with vacuum, 4 steps): 40 s (24 atoms, 9 k-points) and 89 s (40 atoms, 3 k-points) on 4 vCPUs.", "r²SCAN+rVV10 relaxation in a fixed cell, 4 runs (cell with vacuum): from 17 s (24 atoms, 9 k-points, 4 steps) to 47 s (64 atoms, 3 k-points, 5 steps) on 16 vCPUs (AMD EPYC), summing to 1.9 min.", "r²SCAN+rVV10 single point with band energies, 3 runs (cell with vacuum): from 41 s (40 atoms, 9 k-points, bands at 13 k-points) to 2.8 min (64 atoms, 8 k-points, bands at 18 k-points) on 16 vCPUs (AMD EPYC), summing to 4.2 min.", "r²SCAN+rVV10 single point with band energies, 2 runs (8 atoms, bands at 1 k-point): 7 s (75 k-points) and 8 s (32 k-points) on 4 vCPUs (AMD EPYC).", "HSE06 single point with band energies (8 atoms, 75 k-points, bands at 1 k-point): 24 s on 16 vCPUs (AMD EPYC).", "HSE06 single point, 3 runs (cell with vacuum): from 31 s (24 atoms, 4 k-points) to 78 s (40 atoms, 3 k-points) on 16 vCPUs (AMD EPYC), summing to 2.8 min.", "Together these used 5.3 vCPU-hours.", "These runs were for 3 cuts of its faces together."]}}